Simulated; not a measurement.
{"formula": "Hf2TaAl", "space_group": "P4/mmm", "property": "relaxed structure and formation energy", "method": {"name": "r²SCAN", "program": "dft", "known_error": "On alloys and other crystals with few anions or none in our tests, it missed measured formation enthalpies by 0.05 eV per atom and volumes by 1.5% on average. Its competing phases and elements may have used any of our builds. Put on one zero, their energies agreed within 0.13 meV per atom in nine of ten, but about one magnetic run in fifty ended in another state."}, "notes": ["A learned potential took the relaxation's first steps, and DFT finished it. No distortion of lower symmetry was looked for, except any that an order of spins or orbitals brings, so the crystal may be unstable against one.", "The values with spin–orbit coupling rest on a further run, with no atom moved. All the others leave it out.", "The hull is built from a list of measured and predicted phases of these elements, in the same method. Most of those were relaxed by a learned potential and then loosely by DFT, which in a few left the potential's cell as it was.", "In our tests the cohesive energies of 22 transition metals missed by 0.4 eV per atom on average, and a compound carries its elements' errors in proportion.", "The states at the Fermi level are averaged over about 0.1 eV.", "The formation energy is relative to hcp Hf, bcc Ta and fcc Al.", "Our list of phases has no other structure of this formula, so none was compared."], "values": {"formation_energy_eV_per_atom": -0.177, "energy_above_hull_meV_per_atom": 85, "cohesive_energy_eV_per_atom": 6.25, "band_gap_eV": 0.0, "states_at_fermi_level_per_eV_per_atom": 0.9, "unenhanced_sommerfeld_coefficient_mJ_per_K2_per_mol_of_atoms": 2.12, "density_g_per_cm3": 12.05, "volume_Å3_per_atom": 19.45, "magnetic_order": "none", "formation_energy_with_spin_orbit_eV_per_atom": -0.179, "band_gap_with_spin_orbit_eV": 0.0, "states_at_fermi_level_with_spin_orbit_per_eV_per_atom": 0.9, "dimensions_of_bonding": 3, "is_polar": false, "nearest_neighbours_Å": {"Hf–Ta": 2.93, "Hf–Al": 2.95}, "neighbours": {"Hf": "4 Ta at 2.93 Å, 4 Al at 2.95 Å and 6 Hf (1 at 3.22, 1 at 3.29 and 4 at 3.46 Å)", "Ta": "8 Hf at 2.93 Å, 2 Al at 3.26 Å and 4 Ta at 3.46 Å", "Al": "8 Hf at 2.95 Å and 2 Ta at 3.26 Å"}, "shortest_distances_of_other_pairs_Å": {"Al–Al": 3.46}, "lowest_mixture_of_other_formulas": [{"formula": "Hf4Al3", "space_group": "P6/mmm", "share_of_atoms": 0.583, "formation_energy_eV_per_atom": -0.446, "structure_is_from": "the Materials Project"}, {"formula": "Ta", "space_group": "P-42_1m", "share_of_atoms": 0.25, "formation_energy_eV_per_atom": -0.01, "lies_below_the_elements_reference": true, "structure_is_from": "the Materials Project"}, {"formula": "Hf", "share_of_atoms": 0.167}], "energy_above_that_mixture_meV_per_atom": 85}, "structure": {"cell": {"a": 3.455, "c": 6.518}, "sites": [["Hf", "2g", 0, 0, 0.2474], ["Ta", "1c", 0.5, 0.5, 0], ["Al", "1d", 0.5, 0.5, 0.5]], "relaxed_in": "r²SCAN", "before_relaxation": {"source": "a calculated one from the Alexandria database", "space_group": "P4/mmm", "cell": {"a": 3.468, "c": 6.529}, "sites": [["Hf", "2g", 0, 0, 0.2476], ["Ta", "1c", 0.5, 0.5, 0], ["Al", "1d", 0.5, 0.5, 0.5]]}}, "notes_on_the_results": {"notes": ["No lower state came from starting with parallel or opposed spins."]}, "run_times": {"relaxation_and_ground_state": ["The learned potential PET-MAD, first guess at the structure, which DFT may not use (4 atoms): 10 s on 4 vCPUs (AMD EPYC).", "r²SCAN single point, 17 runs: from 4 s (4 atoms, 500 k-points, light settings) to 22 s (8 atoms, 250 k-points, spin-polarised, light settings) on 4 vCPUs, summing to 2.6 min.", "r²SCAN relaxation (4 atoms, 486 k-points, 6 steps): 10 s on 4 vCPUs (Intel Xeon).", "r²SCAN relaxation (4 atoms, 2,700 k-points, 4 steps): 8 s on 16 vCPUs (AMD EPYC).", "r²SCAN single point with band energies (4 atoms, 576 k-points, bands at 256 k-points): 15 s on 4 vCPUs (Intel Xeon).", "r²SCAN single point with density of states (4 atoms, 1,728 k-points): 20 s on 4 vCPUs (Intel Xeon).", "r²SCAN+SOC single point with density of states (4 atoms, 1,728 k-points): 14 s on 16 vCPUs (AMD EPYC).", "Together these used 20 vCPU-minutes."]}}